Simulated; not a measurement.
{"formula": "Ca2MgAs2", "space_group": "Cmc2_1", "property": "point defect", "of": {"defect": "interstitial H"}, "method": {"name": "r²SCAN+rVV10 supercell at one k-point, searched from several starting structures in PBEsol, corrected for its size, and set against HSE06's band edges", "program": "VASP 6.6.1, with our DFT code for the band edges and the permittivity, and pydefect 0.10.1 for the correction", "known_error": "Hydrogen's levels were 0.07 eV from measured ones on average in eight semiconductors; formation energies were 0.5 eV off for Schottky and Frenkel pairs, nearly all in halides, and a like calculation of neutral oxygen vacancies was 0.8 eV off."}, "notes": ["Charges from +1 to −1 were calculated, in a supercell of 50 atoms whose images lie 11.0 Å apart. There, at one mean-value k-point, away from Γ, VASP relaxed twelve defect structures with PBEsol, and then, with r²SCAN+rVV10, the best at each charge that the defect held. A relaxation stops, often at its first step in the second functional, once it is predicted to gain under 4 meV more in the first or 8 meV in the second, and that gain is counted. One that runs out of steps may have up to 50 meV left. The size correction (after Kumagai and Oba) uses a static permittivity of 14.3 to 15.1 by axis.", "H₂ is taken as no richer than at 1000 K and 1 bar, and all else is at 0 K.", "Only its likeliest places were calculated, so a lower one may have been missed. Only the nearest neighbours are listed, so longer bonds may be left out.", "The remaining notes are on the crystal's structure and ground state.", "The gap in r²SCAN+rVV10 is typically 20 to 30% too narrow, by our tests."], "structure": {"cell": {"a": 4.284, "b": 16.198, "c": 7.205}, "sites": [["Ca", "4a", 0, 0.0345, 0], ["Ca", "4a", 0, 0.2013, 0.3364], ["Mg", "4a", 0, 0.4022, 0.157], ["As", "4a", 0, 0.1767, 0.7513], ["As", "4a", 0, 0.4383, 0.7918]], "relaxed_in": "r²SCAN+rVV10", "starting_structure": "a calculated one, made by putting other elements into a structure from the Materials Project or the Crystallography Open Database and relaxing it with the learned potential PET-OMat"}, "values": {"host_band_gap_eV": 1.9, "stable_charges": [1, -1], "transition_levels": [{"charges": "+1/-1", "above_valence_band_eV": 0.84, "below_conduction_band_eV": 1.06}], "formation_energy_with_fermi_level_at_valence_band_top_eV": {"+1": 0.63, "-1": 2.31}, "formation_energy_with_fermi_level_in_mid_gap_eV": 1.36, "growth_for_these_energies": {"favours_the_defect": "most", "chemical_potentials_from_elements_at_0_K_eV": {"H": -0.71}, "in_equilibrium_with": ["H₂ gas at 1000 K and 1 bar"]}}, "ground_state": {"method": "r²SCAN+rVV10", "program": "our DFT code", "energy_above_hull_meV_per_atom": 0, "magnetic_order": "none"}, "notes_on_the_results": {"notes": ["Aligned by the mean electrostatic potential, HSE06's valence-band top lies 0.19 eV below r²SCAN+rVV10's, and its conduction-band bottom 0.12 eV above r²SCAN+rVV10's, whose gap is 1.59 eV with the supercell's settings. Unless it is said below, a deep level stays put while those edges move, so its depth changes by that edge's shift.", "The level (+1/−1) takes more than one electron at once (negative U), and there the charge 0 lies 0.39 eV higher with its hole self-trapped (and its self-interaction taken out).", "At a charge of +1, it has 1 As at 1.56 Å. At a charge of −1, it has 1 Mg at 2.04 Å and 3 Ca at 2.25 to 2.39 Å.", "The following capture's numbers are only for information, and aren't settled, since one of its two states is never stable. At a charge of 0 the defect can capture an electron from the conduction-band bottom, which frees 1.45 eV. The atoms then move, by 3.7 amu^½ Å in mass-weighted distance, and give 0.63 eV to phonons, so the emission peaks at 0.81 eV. Of that relaxation, 0.12 eV is the correction for the cell's size, mostly for the ions' polarisation beyond it. The motion and its forces are only those within the cell. By the forces that set off that motion, the phonons' mean energy is 64 meV, and so the Huang–Rhys factor is 9.9. That makes the band 0.47 eV wide at half its height in the cold, and 0.52 eV at 300 K. The two states' parabolas cross 0.26 eV up, which is the classical barrier to capture without light. Any error in HSE06's gap passes into these energies. This capture is at the level (0/−1), 0.45 eV above the valence-band top and 1.45 eV below the conduction-band bottom. That isn't among the levels above, since the state at a charge of 0 misses being stable by 0.39 eV where it comes nearest. In that state the hole traps itself. 28% of its orbital is on one As, with 18% on one H and 7% on another As, up to 5.1 Å away. The first As's 2 bonds to Mg, of 2.53 Å, lengthen by 0.04 Å, and its 5 bonds to Ca, of 2.91 to 3.46 Å, lengthen by between 0.02 and 0.23 Å. Of the atoms that hold it, one As and one H close from 2.95 to 2.45 Å.", "With the Fermi level at the valence-band top, the formation energy is 1.86 eV at a charge of 0. By these runs that charge is never stable."]}, "run_times": {"this_property": ["Our DFT code, r²SCAN single point, 2 runs (10 atoms): 10 s (48 k-points) and 23 s (162 k-points) on 4 vCPUs (AMD EPYC).", "Our DFT code, r²SCAN single point with band energies, 4 runs (10 atoms, 48 k-points): from 9 s (bands at 7 k-points) to 32 s (bands at 67 k-points) on 4 vCPUs (AMD EPYC), summing to 66 s.", "Our DFT code, HSE06 single point with band energies (10 atoms, 48 k-points, bands at 2 k-points): 75 s on 16 vCPUs (AMD EPYC).", "Our DFT code, r²SCAN single point with band energies (10 atoms, 80 k-points, bands at 4 k-points): 14 s on 4 vCPUs (AMD EPYC).", "Our DFT code, r²SCAN DFPT Γ-point phonons, permittivity and Born charges with their ground state (10 atoms, 60 k-points, further k-points of its own for the field's response): 41 s on 16 vCPUs (AMD EPYC).", "pydefect, finite-size charge corrections, 18 runs: 2 to 3 s each on 4 vCPUs, summing to 43 s.", "Its runs, timed or not, include those on the perfect crystal, and any on an element, but not those behind its hull of competing phases."]}}